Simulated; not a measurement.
{"formula": "YCrO3", "space_group": "Pnma", "property": "electric field gradients and quadrupole couplings", "method": {"name": "r²SCAN+U (U = 1 eV on Cr)", "program": "dft", "known_error": "In our tests on 74 crystals, none a known magnet or with a U, 83 quadrupole couplings lay typically 10% from the measured ones, but small ones can be far off, and in four salts with nearly degenerate d orbitals Fe's Mössbauer splittings were mostly 1.6 to 3 times too large."}, "notes": ["The gradients are for atoms at rest. Vzz is the tensor's principal value of largest size. A coupling is the size of eQVzz/h, for the isotope's tabulated quadrupole moment Q (Stone, IAEA, INDC(NDS)-0833, 2021). A site's number counts its element's sites in the structure's order.", "The gradients are those of the magnetic state, whose order, uneven filling of the orbitals or slight distortion can give a site a gradient or an asymmetry that the structure's symmetry forbids. Where it makes a site's atoms differ, the largest is given. An NQR line leaves out the hyperfine field of that order, which would split it.", "The remaining notes are on the crystal's structure and ground state.", "In our tests on oxides, the gap in r²SCAN with a U missed measured ones by 0.5 eV on average, and was about as often too wide as too narrow.", "r²SCAN+U can choose the wrong magnetic order, or give one to a crystal that really has none."], "structure": {"cell": {"a": 5.532, "b": 7.548, "c": 5.246}, "sites": [["Y", "4c", 0.0671, 0.25, 0.4821], ["Cr", "4a", 0, 0, 0], ["O", "4c", 0.4638, 0.25, 0.6065], ["O", "8d", 0.1985, 0.5544, 0.6937]], "relaxed_in": "r²SCAN+U (U = 1 eV on Cr)", "starting_structure": "a calculated one from the Materials Project"}, "values": {"sites": {"Y": {"Vzz_1e21_V_per_m2": -7.41, "asymmetry": 0.27}, "Cr": {"Vzz_1e21_V_per_m2": 0.8, "asymmetry": 0.76, "isotope": "53Cr", "quadrupole_coupling_size_MHz": 2.91, "highest_NQR_line_MHz": 1.59}, "O1": {"Vzz_1e21_V_per_m2": 4.8, "asymmetry": 0.24, "Vzz_axis": "along b", "isotope": "17O", "quadrupole_coupling_size_MHz": 2.97, "highest_NQR_line_MHz": 0.881}, "O2": {"Vzz_1e21_V_per_m2": 4.82, "asymmetry": 0.44, "Vzz_axis": "at 19° to its shortest bond (to Cr)", "isotope": "17O", "quadrupole_coupling_size_MHz": 2.98, "highest_NQR_line_MHz": 0.865}}}, "ground_state": {"method": "r²SCAN+U", "program": "dft", "energy_above_hull_meV_per_atom": 0, "magnetic_order": "antiferromagnetic"}, "notes_on_the_results": {"notes": ["By Löwdin's projections, O1's p orbital along the axis of Vzz holds 1.61 electrons, and the two across it 1.72 each on average; O2's p orbital along the axis of Vzz holds 1.61 electrons, and the two across it 1.72 each on average. These counts move charge from anions to cations, so they compare only between sites with like neighbours, and to about 0.03 electron. So small an imbalance says little about the gradient."]}, "run_times": {"this_property": ["r²SCAN+U single point with electric field gradients (20 atoms, 200 k-points, spin-polarised): 34 s on 16 vCPUs (AMD EPYC).", "r²SCAN+U single point (20 atoms, 200 k-points, spin-polarised): 53 s on 16 vCPUs (AMD EPYC).", "Together these used 23 vCPU-minutes."]}}